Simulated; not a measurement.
{"title": "W dissolved in Ti₅Si₃", "series": ["Guests in Ti₅Si₃, between the sites", "Guests in Ti₅Si₃, on the Si site", "Guests in Ti₅Si₃, on the Ti site", "W in silicides, between the sites", "W in silicides, on a metal's site", "W in silicides, on a non-metal's site"], "method": "Plane-wave PAW DFT in our DFT code, in a neutral periodic cell of the ideal crystal, of fixed size, at 0 K, with no zero-point energy or spin–orbit coupling. The learned potential PET-OMat-S 1.0 proposed starting structures, and gives none of the values. r²SCAN relaxed them with quicker settings: a 2×2×2 k-mesh, a smearing of 0.2 eV, coarser grids, larger cores for a host's late metals, and plane waves that fade out around 390 eV. r²SCAN's energies are single points at those structures, on a 5×5×5 mesh (interpolated from a coarser one) with that cutoff at 390 eV and a search for lower electronic and magnetic states, and are extrapolated from a smearing of 0.1 eV to none. PBEsol, RPBE and optB86b-vdW gave single points on the coarse mesh, with spin only where r²SCAN has moments and with those structures stretched to each one's own lattice, and take r²SCAN's correction for the mesh.", "definitions": "A solution energy is that of putting one guest atom in the crystal, and is positive where that costs energy. The guest comes from body-centred cubic W. A removed host atom goes to a reservoir at either of two limits. Each is where the host meets that pure element (hexagonal close-packed Ti; diamond-cubic Si) or, if that comes first, where the other element's vacancies cost nothing. Each method has its own limits, which are named as in r²SCAN. These are outer bounds, which ignore antisites, the host's other compounds and any that the guest would form. A relaxation volume is by how much the defect would swell the crystal at a fixed shape (which the bulk modulus also assumes), from the cell's pressure. The strain energy is roughly what that swelling would take off the solution energy, and hasn't been taken off. A route's highest saddle includes the making of any vacancy, and so is its activation energy in equilibrium, along its easiest direction. Routes and sites that aren't listed aren't compared, and may be lower.", "known_errors": "These solution energies haven't been checked against measurements. Interstitials' barriers in compounds haven't been checked against measurements. In compounds, activation energies were on average 51% off the measured ones, and 9 of 10 were too high. That misses our mark for the values. In tests, a final mesh 1.6 times as dense moved 9 solution energies by 0.03 eV on average (0.9% of their size, and 0.06 eV at most). Cells of twice the size moved 15 solution energies by 0.05 eV on average (1.4% of their size, and 0.19 eV at most). VASP in our DFT code's place moved 9 solution energies by 0.01 eV on average (0.3% of their size, and 0.03 eV at most).", "host": {"name": "Ti₅Si₃", "structure": "Mn₅Si₃ type", "space_group": "P6_3/mcm (193)", "r²SCAN lattice constants, Å": [7.444, 7.444, 5.113], "r²SCAN bulk modulus, GPa": 148, "supercell": "144 sites, at least 12.89 Å from their images", "formation energy, eV per atom": {"r²SCAN": -0.81, "PBEsol": -0.84, "RPBE": -0.75, "optB86b-vdW": -0.78}, "r²SCAN chemical potentials, in eV from the pure elements'": {"Ti-rich": {"Ti": 0.0, "Si": -2.17}, "Si-rich": {"Ti": -1.3, "Si": 0.0}}}, "sites": {"on the Ti site": {"solution energy, eV": {"against pure Ti": {"r²SCAN": 0.5, "PBEsol": 0.49, "RPBE": 0.49, "optB86b-vdW": 0.54}, "Ti-rich": {"r²SCAN": 0.5, "PBEsol": 0.49, "RPBE": 0.49, "optB86b-vdW": 0.54}, "Si-rich": {"r²SCAN": -0.8, "PBEsol": -0.86, "RPBE": -0.71, "optB86b-vdW": -0.7}}, "agreement": "r²SCAN, PBEsol, RPBE and optB86b-vdW put its value against pure Ti from 0.49 to 0.54 eV, a spread of 10% of r²SCAN's value.", "in r²SCAN": {"guest's nearest atoms' distances, Å": {"Ti": [2.55, 2.56, 3.11, 3.11, 3.11, 3.11, 3.11, 3.11], "Si": [2.61, 2.61, 2.61, 2.61, 2.61, 2.61]}, "guest's moment, μB": 0.0, "relaxation volume, Å³": -1.6, "those distances in the perfect crystal, Å": {"Ti": [2.56, 2.56, 3.12, 3.12, 3.12, 3.12, 3.12, 3.12], "Si": [2.63, 2.63, 2.63, 2.63, 2.63, 2.63]}, "guest's distance from the site, Å": 0.0, "largest move of a host atom, Å": 0.03, "strain energy of the fixed cell, eV": 0.0, "atoms around the guest (x y z from it, Å)": "Ti 0.00 0.00 -2.55; Ti 0.00 0.00 2.56; Si -0.80 2.15 -1.25; Si 2.26 -0.39 -1.25; Si -2.26 -0.39 1.25; Si 0.80 2.15 1.25; Si -1.46 -1.76 -1.25; Si 1.47 -1.76 1.25; Ti 1.86 2.14 -1.27; Ti -2.79 0.54 -1.28; Ti 0.93 -2.68 -1.27; Ti -0.93 -2.68 1.28; Ti -1.86 2.14 1.28; Ti 2.79 0.54 1.28", "each Wyckoff site's energy over the lowest, with the quicker settings, eV": [["4d", 0.0], ["6g", 0.58]]}}, "on the Si site": {"solution energy, eV": {"against pure Si": {"r²SCAN": 3.5, "PBEsol": 3.49, "RPBE": 3.23, "optB86b-vdW": 3.25}, "Ti-rich": {"r²SCAN": 1.33, "PBEsol": 1.25, "RPBE": 1.23, "optB86b-vdW": 1.19}, "Si-rich": {"r²SCAN": 3.5, "PBEsol": 3.49, "RPBE": 3.23, "optB86b-vdW": 3.25}}, "agreement": "r²SCAN, PBEsol, RPBE and optB86b-vdW put its value against pure Si from 3.23 to 3.50 eV, a spread of 8% of r²SCAN's value.", "in r²SCAN": {"guest's nearest atoms' distances, Å": {"Ti": [2.6, 2.6, 2.6, 2.6, 2.67, 2.69, 2.69, 2.88, 2.88], "Si": [2.78, 2.78]}, "guest's moment, μB": 0.0, "relaxation volume, Å³": 5.7, "those distances in the perfect crystal, Å": {"Ti": [2.56, 2.56, 2.63, 2.63, 2.63, 2.63, 2.66, 2.77, 2.77], "Si": [3.02, 3.02]}, "guest's distance from the site, Å": 0.2, "largest move of a host atom, Å": 0.2, "strain energy of the fixed cell, eV": 0.01, "atoms around the guest (x y z from it, Å)": "Ti 1.59 1.61 -1.29; Ti -2.19 -0.57 -1.29; Ti 1.59 1.61 1.29; Ti -2.19 -0.57 1.29; Ti -1.33 2.31 0.00; Ti -0.25 -2.68 0.00; Ti 2.44 -1.12 0.00; Si -0.70 1.21 2.41; Si -0.70 1.21 -2.41; Ti 0.63 -1.09 2.59; Ti 0.63 -1.09 -2.59"}}, "added, as an interstitial": {"solution energy, eV": {"r²SCAN": 3.14, "PBEsol": 2.86, "RPBE": 2.85, "optB86b-vdW": 2.73}, "agreement": "r²SCAN, PBEsol, RPBE and optB86b-vdW put it from 2.73 to 3.14 eV, a spread of 13% of r²SCAN's value.", "in r²SCAN": {"form": "The guest is on a site of Si, 0.08 Å from its centre. An atom of Si (3.2 Å from the guest) lies off the sites, 2.39 Å from an atom of Ti.", "guest's nearest atoms' distances, Å": {"Ti": [2.64, 2.64, 2.64, 2.64, 2.67, 2.67, 2.71, 2.88, 2.93], "Si": [2.83, 2.83, 3.17]}, "guest's moment, μB": 0.0, "relaxation volume, Å³": 17.8, "atoms around the guest (x y z from it, Å)": "Ti 0.74 2.19 -1.27; Ti 0.71 2.18 1.30; Ti 0.74 -2.19 -1.27; Ti 0.71 -2.18 1.30; Ti -2.04 1.72 0.17; Ti -2.03 -1.72 0.17; Ti 2.71 0.00 0.03; Si 1.48 0.00 2.41; Si 1.53 0.00 -2.38; Ti -1.17 0.00 2.63; Ti -1.03 0.00 -2.75; Si -2.91 0.00 -1.25", "strain energy of the fixed cell, eV": 0.07}}}, "compared": {"Ti-rich": {"lowest of these sites": {"r²SCAN": "Ti site", "PBEsol": "Ti site", "RPBE": "Ti site", "optB86b-vdW": "Ti site"}, "each route's highest saddle over the guest on its lowest site, eV": {"as an interstitial": {"r²SCAN": 3.55, "PBEsol": 3.2, "RPBE": 3.34, "optB86b-vdW": 3.05}, "by Ti vacancies": {"r²SCAN": 6.01, "PBEsol": 6.06, "RPBE": 5.53, "optB86b-vdW": 5.82}}, "lowest of these routes": {"r²SCAN": "as an interstitial", "PBEsol": "as an interstitial", "RPBE": "as an interstitial", "optB86b-vdW": "as an interstitial"}}, "Si-rich": {"lowest of these sites": {"r²SCAN": "Ti site", "PBEsol": "Ti site", "RPBE": "Ti site", "optB86b-vdW": "Ti site"}, "each route's highest saddle over the guest on its lowest site, eV": {"as an interstitial": {"r²SCAN": 4.85, "PBEsol": 4.55, "RPBE": 4.54, "optB86b-vdW": 4.29}, "by Ti vacancies": {"r²SCAN": 4.71, "PBEsol": 4.72, "RPBE": 4.33, "optB86b-vdW": 4.58}}, "lowest of these routes": {"r²SCAN": "by Ti vacancies", "PBEsol": "as an interstitial", "RPBE": "by Ti vacancies", "optB86b-vdW": "as an interstitial"}}}, "run_times": ["r²SCAN relaxation of the perfect supercell, in our DFT code (144 atoms): 132 s on 16 vCPUs (AMD EPYC).", "r²SCAN single points at the full cutoff, on the fine mesh with a search for lower electronic states, and on the coarse mesh, in our DFT code, 7 runs (144 to 145 atoms): 1,046 to 5,853 s each on 32 vCPUs (AMD EPYC, Intel Xeon).", "single points in PBEsol, RPBE, optB86b-vdW, in our DFT code, 4 runs (144 to 145 atoms): 230 to 5,202 s each on 8 vCPUs (AMD EPYC, Intel Xeon).", "relaxations of a reference crystal or molecule in each functional, in our DFT code, 8 runs (1 to 16 atoms): 4 to 34 s each on 8 vCPUs (AMD EPYC).", "a search for single sites' forms with the learned potential PET-OMat-S 1.0, which only proposes structures, 2 runs (144 atoms): 54 to 168 s each on 4 vCPUs (Intel Xeon).", "r²SCAN relaxations of one site, in our DFT code, 2 runs (144 atoms): 420 to 692 s each on 8 vCPUs (AMD EPYC).", "a search for forms and paths with the learned potential PET-OMat-S 1.0, which only proposes structures (145 atoms): 1,668 s on 8 vCPUs (Intel Xeon).", "a stretch of the search for the lowest path, which is many r²SCAN relaxations and elastic bands, in our DFT code, 6 runs (145 atoms): 2 to 3,844 s each on 16 vCPUs (AMD EPYC, Intel Xeon)."]}